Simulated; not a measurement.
{"material": "amorphous SiO₂/largely crystalline HfO₂ with an oxide layer of Mg", "family": "dipole layers between amorphous silica and largely crystalline hafnia", "design": {"dopant": "Mg", "codopant": null, "share": 50}, "added_cations_1e14_per_cm2": {"Mg": 7.26}, "method": "Learned potentials made this structure. NEP89 quenched the two films, and PET-MAD relaxed them, and then, with every mass set to 25 u, melted the middle of the stack at 5000 K, held it at 3200 K for 4.5 ps, cooled it to 1400 K in 9 ps and then to 100 K, and relaxed it. r²SCAN at 500 eV (PAW, Γ point, dipole correction) then relaxed it for up to 12 steps, towards 0.12 eV/Å. Atoms tagged 0 stayed where the potentials put them, and those tagged 2 moved as one body. A threshold shift is the vacuum step of a blank, which is the same stack with a layer of HfO₂, less this stack's.", "check_against_measurements": "This method missed its check: for six elements, differences between mean shifts were 0.32 V off, where 0.25 was allowed and predicting no change gives 0.44. That supports a large change's direction, and not its size. The other quantities are unchecked.", "limits": "There is no silicon channel, gate metal or fixed charge, and the layer was put at the interface by hand. The potentials have no explicit long-range electrostatics. PET-MAD's energies favour large dipoles more than r²SCAN's do, so it probably exaggerates differences between layers. The slab's free faces can set its gap.", "note": "This is one small glass. Its step scatters by about 0.8 V from glass to glass, so only the mean of many is a prediction. A state's shares are as the DFT code divides it among the atoms, and another division would give other shares.", "caution": "Some of these results are doubtful; see the notes after them.", "zero_of_the_shifts": "The blank only adds HfO₂ to HfO₂, which should shift nothing, yet its vacuum step lies 0.26 ± 0.05 V from that of the stack with no layer, for an unknown cause. So the zero of these shifts is unsure by about that much, and those from the blank were mostly more negative than the measured ones.", "threshold_shift_of_all_cells_V": {"mean": -0.404, "standard_error": 0.085, "cells": 128, "mean_from_the_stack_with_no_layer": -0.139}, "r2SCAN": {"vacuum_step_hafnia_less_silica_eV": -0.656, "slab_gap_eV": 4.112, "highest_filled_state_shares": {"Si": 0.02, "O": 0.94, "Hf": 0.02, "Mg": 0.02}, "lowest_empty_state_shares": {"Si": 0.08, "O": 0.6, "Hf": 0.21, "Mg": 0.11}, "threshold_shift_V": -1.276, "largest_force_left_eV_per_angstrom": 0.075, "dopants": {"Mg": {"effective_coordination_number": 4.33, "oxygen_bond_angstrom": 2.043, "share_of_its_oxygens_on_Si": 0.59, "share_of_its_oxygens_on_Hf": 0.55}}, "Si_O_Si_bridges": 41, "oxygens_on_one_Si": 14, "O_O_bonds": 0}, "structure_from_the_learned_potentials": {"cell_angstrom": [10.5, 10.5, 28.0], "elements": "Si O O O O Si Si O O O Si O Si O O Si Si O Si Si O O O O O O O Si O O Si O O O O O O O Si O Si Si O O Si O Si O O O O Si O O O O Si O O O Si O O Si O O Si O O Si Si Si O Hf Hf O O O O O O O O Hf O Hf O O O O O Hf O Hf O Hf O O O O O Hf Hf O O Hf Hf O O O O O Hf Hf O O O O Hf Hf O O O O Hf Hf O O O O Hf Hf O O Hf Hf O Hf Hf O O O Hf O Mg Mg O Mg O Mg O O O O Mg O Mg Mg O Mg", "tags": "0000010110110111001010101011001011000011011001010110110111100001101001002212221211111122212121211221211122121112221111221221121112222221122122111111111111111111", "positions_angstrom": [[2.89, 8.423, 5.866], [7.888, 6.806, 6.214], [8.286, 2.009, 7.192], [9.665, 8.575, 5.718], [4.387, 8.602, 5.29], [4.629, 9.834, 15.289], [6.776, 9.222, 8.747], [4.094, 3.376, 9.849], [4.549, 3.624, 13.625], [8.072, 8.752, 7.883], [10.375, 9.692, 12.362], [7.922, 5.909, 10.739], [1.938, 3.24, 6.932], [7.3, 0.055, 9.643], [8.647, 4.436, 15.464], [9.317, 5.795, 9.975], [1.843, 8.073, 8.407], [3.144, 2.26, 6.453], [7.67, 5.464, 14.796], [1.388, 6.0, 6.407], [5.95, 2.017, 10.681], [4.971, 0.527, 5.7], [0.985, 8.434, 12.368], [1.742, 9.541, 5.508], [10.128, 4.524, 10.521], [8.966, 5.626, 8.402], [5.528, 5.005, 11.456], [6.798, 5.872, 11.886], [0.643, 9.047, 7.865], [0.4, 2.81, 6.628], [0.457, 1.009, 10.132], [2.182, 4.626, 6.17], [4.12, 8.333, 11.871], [3.293, 9.858, 14.285], [7.006, 9.18, 5.455], [5.868, 2.868, 6.145], [1.496, 6.551, 7.939], [10.315, 5.756, 6.11], [1.212, 7.374, 11.098], [6.081, 8.287, 9.886], [8.16, 8.385, 6.289], [6.93, 0.725, 11.12], [7.718, 1.61, 12.225], [10.125, 0.452, 6.238], [8.85, 5.644, 6.778], [2.074, 1.367, 10.026], [0.329, 9.528, 6.328], [10.292, 7.034, 10.393], [4.987, 1.571, 8.204], [10.345, 2.096, 11.159], [2.081, 8.152, 9.966], [9.874, 1.693, 7.21], [0.02, 10.097, 10.747], [6.127, 10.035, 11.875], [2.157, 7.042, 5.43], [6.55, 7.442, 12.306], [5.618, 8.542, 11.453], [1.981, 3.671, 11.255], [8.239, 6.965, 14.836], [5.635, 9.435, 7.62], [4.702, 1.822, 6.611], [6.578, 3.609, 8.506], [3.113, 8.473, 7.482], [0.333, 3.585, 11.613], [8.911, 9.348, 12.821], [1.97, 3.516, 8.517], [2.546, 2.929, 9.894], [10.328, 1.296, 8.694], [8.047, 4.34, 6.314], [5.457, 2.688, 9.289], [7.188, 3.207, 7.036], [5.518, 9.542, 6.007], [3.606, 1.997, 20.882], [0.105, 0.527, 22.275], [1.677, 7.328, 17.017], [7.101, 1.997, 20.887], [5.35, 4.484, 22.652], [5.356, 6.926, 22.703], [5.28, 8.445, 19.071], [5.357, 9.734, 22.648], [1.872, 6.001, 18.736], [3.832, 6.179, 13.846], [8.523, 0.311, 17.939], [3.805, 9.785, 18.569], [3.271, 1.077, 17.86], [0.015, 4.911, 18.512], [0.102, 4.525, 20.695], [0.1, 7.248, 20.89], [0.11, 9.776, 20.691], [0.214, 6.057, 16.819], [1.858, 9.731, 22.646], [2.854, 7.867, 13.463], [3.603, 4.526, 20.696], [3.629, 4.902, 18.546], [0.103, 2.0, 20.889], [7.113, 4.505, 18.594], [1.921, 8.875, 18.779], [3.604, 7.246, 20.892], [8.851, 4.484, 22.651], [5.023, 0.865, 15.696], [7.108, 7.244, 20.884], [1.848, 2.358, 17.232], [4.344, 4.827, 15.2], [0.086, 3.5, 17.071], [1.858, 1.673, 22.698], [3.606, 0.527, 22.273], [5.205, 1.979, 17.381], [8.849, 6.929, 22.71], [8.894, 8.562, 19.152], [10.494, 8.598, 16.971], [6.171, 5.443, 15.556], [3.61, 9.771, 20.692], [7.104, 5.778, 22.279], [8.852, 3.114, 21.177], [5.227, 3.281, 19.078], [0.493, 0.404, 13.224], [5.519, 5.732, 18.424], [0.422, 1.048, 17.711], [7.102, 0.529, 22.278], [8.853, 8.364, 21.175], [5.648, 0.394, 18.47], [1.851, 4.481, 22.651], [8.857, 9.737, 22.643], [1.854, 7.637, 15.088], [8.98, 2.108, 17.128], [1.853, 8.362, 21.175], [1.946, 3.463, 18.971], [8.635, 5.773, 18.309], [1.737, 2.449, 15.257], [5.351, 1.678, 22.705], [5.352, 3.116, 21.177], [5.356, 8.362, 21.176], [1.847, 6.923, 22.704], [7.104, 9.774, 20.694], [0.099, 5.777, 22.28], [7.136, 9.431, 18.531], [3.798, 3.562, 16.863], [1.854, 3.115, 21.175], [3.6, 5.776, 22.282], [10.419, 3.628, 13.127], [8.851, 1.677, 22.704], [7.105, 4.522, 20.696], [10.404, 9.783, 18.486], [5.761, 8.949, 14.63], [8.948, 7.199, 16.786], [7.49, 8.507, 13.892], [2.115, 6.336, 11.905], [10.402, 3.638, 15.071], [7.024, 2.897, 17.206], [3.655, 4.989, 12.202], [4.112, 9.014, 16.69], [3.566, 6.167, 16.765], [9.285, 1.845, 15.244], [7.335, 5.001, 13.192], [2.026, 0.845, 14.273], [7.153, 8.136, 17.107], [6.152, 3.247, 12.515], [9.382, 1.658, 13.316], [8.903, 3.306, 19.048], [5.385, 7.272, 17.122]]}, "structure_after_r2SCAN": {"cell_angstrom": [10.5, 10.5, 28.0], "elements": "Si O O O O Si Si O O O Si O Si O O Si Si O Si Si O O O O O O O Si O O Si O O O O O O O Si O Si Si O O Si O Si O O O O Si O O O O Si O O O Si O O Si O O Si O O Si Si Si O Hf Hf O O O O O O O O Hf O Hf O O O O O Hf O Hf O Hf O O O O O Hf Hf O O Hf Hf O O O O O Hf Hf O O O O Hf Hf O O O O Hf Hf O O O O Hf Hf O O Hf Hf O Hf Hf O O O Hf O Mg Mg O Mg O Mg O O O O Mg O Mg Mg O Mg", "tags": "0000010110110111001010101011001011000011011001010110110111100001101001002212221211111122212121211221211122121112221111221221121112222221122122111111111111111111", "positions_angstrom": [[2.89, 8.423, 5.866], [7.888, 6.806, 6.214], [8.286, 2.009, 7.192], [9.665, 8.575, 5.718], [4.387, 8.602, 5.29], [4.808, 9.662, 15.186], [6.776, 9.222, 8.747], [4.105, 3.349, 9.86], [4.682, 3.493, 13.535], [8.072, 8.752, 7.883], [10.529, 9.586, 12.306], [8.043, 5.876, 10.742], [1.938, 3.24, 6.932], [7.314, 0.051, 9.608], [8.823, 4.299, 15.402], [9.404, 5.696, 9.952], [1.843, 8.073, 8.407], [3.144, 2.26, 6.453], [7.858, 5.326, 14.721], [1.388, 6.0, 6.407], [5.977, 1.978, 10.663], [4.971, 0.527, 5.7], [1.086, 8.292, 12.346], [1.742, 9.541, 5.508], [10.133, 4.344, 10.419], [8.966, 5.626, 8.402], [5.66, 4.923, 11.387], [6.906, 5.8, 11.856], [0.643, 9.047, 7.865], [0.4, 2.81, 6.628], [0.509, 0.919, 10.088], [2.182, 4.626, 6.17], [4.222, 8.234, 11.808], [3.45, 9.71, 14.217], [7.006, 9.18, 5.455], [5.868, 2.868, 6.145], [1.496, 6.551, 7.939], [10.315, 5.756, 6.11], [1.34, 7.256, 11.07], [6.154, 8.24, 9.87], [8.16, 8.385, 6.289], [6.965, 0.689, 11.092], [7.786, 1.559, 12.18], [10.125, 0.452, 6.238], [8.85, 5.644, 6.778], [2.12, 1.302, 9.941], [0.329, 9.528, 6.328], [10.432, 6.878, 10.376], [4.987, 1.571, 8.204], [10.401, 1.957, 11.17], [2.145, 8.115, 9.952], [9.874, 1.693, 7.21], [0.139, 9.98, 10.682], [6.186, 9.989, 11.845], [2.157, 7.042, 5.43], [6.672, 7.37, 12.272], [5.726, 8.474, 11.446], [1.991, 3.568, 11.233], [8.454, 6.814, 14.73], [5.635, 9.435, 7.62], [4.702, 1.822, 6.611], [6.578, 3.609, 8.506], [3.113, 8.473, 7.482], [0.351, 3.473, 11.567], [9.051, 9.323, 12.795], [1.97, 3.516, 8.517], [2.563, 2.875, 9.862], [10.328, 1.296, 8.694], [8.047, 4.34, 6.314], [5.474, 2.678, 9.293], [7.188, 3.207, 7.036], [5.518, 9.542, 6.007], [3.859, 1.744, 20.758], [0.358, 0.274, 22.152], [1.901, 7.119, 16.963], [7.354, 1.744, 20.763], [5.603, 4.231, 22.528], [5.609, 6.672, 22.579], [5.522, 8.221, 18.936], [5.61, 9.481, 22.525], [2.106, 5.773, 18.657], [4.014, 6.05, 13.769], [8.782, 0.072, 17.834], [4.052, 9.591, 18.459], [3.509, 0.874, 17.745], [0.25, 4.685, 18.42], [0.355, 4.272, 20.571], [0.353, 6.995, 20.766], [0.363, 9.523, 20.567], [0.45, 5.837, 16.732], [2.111, 9.478, 22.522], [3.005, 7.725, 13.413], [3.856, 4.272, 20.573], [3.863, 4.677, 18.457], [0.356, 1.746, 20.765], [7.351, 4.274, 18.474], [2.168, 8.645, 18.655], [3.856, 6.993, 20.769], [9.104, 4.231, 22.527], [5.242, 0.684, 15.565], [7.36, 6.991, 20.76], [2.084, 2.154, 17.105], [4.532, 4.689, 15.119], [0.315, 3.285, 16.979], [2.11, 1.42, 22.575], [3.859, 0.274, 22.15], [5.442, 1.773, 17.267], [9.102, 6.676, 22.586], [9.137, 8.322, 19.026], [10.722, 8.386, 16.868], [6.36, 5.3, 15.477], [3.862, 9.518, 20.568], [7.357, 5.525, 22.155], [9.105, 2.861, 21.054], [5.473, 3.046, 18.959], [0.686, 0.298, 13.129], [5.758, 5.499, 18.326], [0.678, 0.824, 17.587], [7.355, 0.276, 22.154], [9.106, 8.111, 21.051], [5.897, 0.176, 18.331], [2.104, 4.228, 22.527], [9.11, 9.484, 22.519], [2.049, 7.441, 15.034], [9.226, 1.872, 17.059], [2.106, 8.109, 21.051], [2.196, 3.23, 18.85], [8.868, 5.545, 18.222], [1.947, 2.332, 15.132], [5.604, 1.424, 22.581], [5.605, 2.863, 21.053], [5.609, 8.109, 21.052], [2.1, 6.67, 22.581], [7.357, 9.521, 20.57], [0.352, 5.524, 22.157], [7.385, 9.207, 18.418], [4.033, 3.368, 16.748], [2.107, 2.862, 21.051], [3.853, 5.523, 22.158], [10.455, 3.555, 13.077], [9.104, 1.424, 22.58], [7.357, 4.269, 20.572], [10.645, 9.564, 18.376], [5.907, 8.764, 14.493], [9.186, 6.992, 16.699], [7.686, 8.383, 13.869], [2.274, 6.213, 11.829], [10.569, 3.489, 15.006], [7.266, 2.662, 17.095], [3.803, 4.863, 12.142], [4.324, 8.829, 16.58], [3.79, 5.984, 16.69], [9.481, 1.678, 15.164], [7.462, 4.896, 13.129], [2.238, 0.745, 14.129], [7.383, 7.943, 16.97], [6.305, 3.165, 12.478], [9.487, 1.494, 13.248], [9.141, 3.068, 18.93], [5.614, 7.073, 17.054]]}, "notes_on_the_results": {"known_limit": "The melt's height was fixed by an assumed volume for each oxide, mostly near its crystal's, so the added thickness largely repeats that input, and says little about which volumes suit a glass. Also, the blank's own HfO₂ opens about two Si–O–Si bridges a cell, and leaves about four more oxygens on one Si, so a gain in bridges against the blank needn't mean that a layer makes any. "}, "run_times": ["melt and quench of 2 cells with the learned potential PET-MAD, 64 runs (160 atoms): 1,959 to 4,689 s each on 4 vCPUs (AMD EPYC, Intel Xeon).", "r²SCAN relaxation, 128 runs (160 atoms): 95 to 532 s each on 16 vCPUs (AMD EPYC, Intel Xeon).", "HSE06 single point, 4 runs (160 atoms): 400 to 609 s each on 16 vCPUs (AMD EPYC, Intel Xeon)."]}